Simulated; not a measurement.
{"formula": "Hf5Rh3", "space_group": "P4/mmm", "property": "Bader charges", "method": {"name": "r²SCAN, with Bader's analysis of the density", "program": "our DFT code", "known_error": "In our tests on over 100 crystals, our DFT code's and VASP's mean charges of an element differed by 0.01 e in the median, and by about 0.3 e at most, in perchlorates, where our DFT code's match a calculation with all the electrons."}, "notes": ["Sites are numbered by element in the order of the structure's list, and are given only where an element's atoms differ by 0.05 e or more.", "A Bader charge is not an oxidation state: in a salt it's usually smaller, and in an alloy it also counts how the atoms share the space.", "Our own script averages the atoms' charges, and gives any maximum of the density on a bond between two like atoms of a non-metal or metalloid to those atoms.", "Electrons between the atoms, as in an electride, count as an atom's unless the density has a maximum there.", "The values leave out spin–orbit coupling."], "values": {"mean_charges_e": {"Hf": 1.07, "Rh": -1.62}, "charges_of_unlike_sites_e": {"Hf1": 1.65, "Hf2": 0.88, "Hf3": 0.96}, "mean_basin_volumes_Å3": {"Hf": 15.8, "Rh": 21.7}, "electrons_outside_the_atoms_per_formula_unit": 0.46}, "structure": {"cell": {"a": 3.265, "c": 13.723}, "sites": [["Hf", "1a", 0, 0, 0], ["Hf", "2g", 0, 0, 0.2363], ["Hf", "2h", 0.5, 0.5, 0.3813], ["Rh", "1b", 0, 0, 0.5], ["Rh", "2h", 0.5, 0.5, 0.1125]], "relaxed_in": "r²SCAN", "starting_structure": "a calculated one from the Alexandria database"}, "ground_state": {"method": "r²SCAN", "program": "our DFT code", "energy_above_hull_meV_per_atom": 5, "magnetic_order": "none"}, "notes_on_the_results": {"notes": ["The density has maxima away from the nuclei, whose 0.46 electrons per formula unit belong to no atom."]}, "run_times": {"this_property": ["Our DFT code, r²SCAN single point with Bader charges (8 atoms, 676 k-points): 48 s on 4 vCPUs (AMD EPYC)."]}}